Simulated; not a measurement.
{"material": "amorphous Sn₅₄Ge₂₃In₂₃ oxide", "family": "amorphous oxide semiconductors", "design": {"base": "Sn", "second": "In", "second_percent": 23, "third": "Ge", "third_percent": 23, "fourth": null, "fourth_percent": 0}, "nominal_atomic_percent": {"Ge": 7.97, "In": 7.97, "O": 65.34, "Sn": 18.72}, "method": "One cell of this glass, which learned potentials quenched from the melt and DFT then relaxed. One cell's values scatter about the glass's. Springs kept the hot anions from pairing. So fast a quench leaves more disorder than a real glass has, and the composition may really crystallise or unmix. VASP then calculated the cells in r²SCAN+rVV10 at one k-point, without spin. A cell counts as relaxed if no force is over 0.15 eV/Å. A learned potential proposes how the ions follow a strain or a field, and directions in which it slides are pinned. That can leave one cell's modulus a fifth too high. The moduli are Voigt's averages, an upper bound. Neighbours are counted within 1.32 times the cation's usual distance to its three nearest anions, and their means are over the cations. The mean bond length averages each kind of bond's median. The formation energy is from the elements' crystals and molecules, whose runs had their own cutoff and k-meshes, with no correction. The electrons' responses are plain r²SCAN's. The spectrum is of independent electrons on a finer mesh, with the empty bands raised by HSE06's shift. Tauc's line is fitted where α is 30,000 to 200,000 per cm, and no gap is given where it ends well below the cells' lowest transitions. The index is at 633 nm, from ε∞ in a finite field, with that spectrum's dispersion.", "check_against_measurements": {"summary": "Against measurements on dense films and bulk glasses of oxides and oxynitrides, this method's mean error, and its root-mean-square error in a change, were: density 1% low and 5% (45 cases); Young's modulus 18% low and 21% (29 cases); index 1% high and 3% (34 cases); dielectric constant κ 3% low and 37% (76 cases); Tauc gap 13% low and 23% (31 cases, and 1 with no value). Over amorphous materials of all sorts, they were 1% high and 2% for 50 bond lengths, and 1% high and 13% for 53 coordination numbers. No formation energy or thermal conductivity was compared.", "properties": {"density": {"bar": "met", "least_change_taken_as_resolved": "12%"}, "Young's modulus": {"bar": "missed, with an error in a change of 21% (23% among films), against a bar of 11% and 64% for predicting no change", "least_change_taken_as_resolved": "26%"}, "refractive index": {"bar": "missed, with an error in a change of 4.1% among films, against a bar of 3.5% and 19% for predicting no change", "least_change_taken_as_resolved": "7%"}, "dielectric constant κ": {"bar": "missed, with an error in a change of 37% (45% among films), against a bar of 15% and 90% for predicting no change", "least_change_taken_as_resolved": "57%"}, "mean bond length": {"bar": "missed, with an error in a change of 2.7% among films, against a bar of 2% and 22% for predicting no change", "least_change_taken_as_resolved": "4%"}, "mean coordination number": {"bar": "missed, with an error in a change of 13% (15% among films), against a bar of 10% and 69% for predicting no change", "least_change_taken_as_resolved": "17%"}}}, "atoms_in_the_cell": {"Ge": 8, "In": 8, "O": 66, "Sn": 19}, "density_g_per_cm3": 6.183, "youngs_modulus_gpa": 105.071, "mean_coordination": 5.486, "mean_bond_length_angstrom": 2.036, "formation_energy_ev_per_atom": -1.73, "bulk_modulus_gpa": 98.265, "shear_modulus_gpa": 39.746, "failures": [], "structure_from_the_learned_potential": {"cubic_cell_side_angstrom": 10.947, "positions_angstrom": {"Ge": [[3.856, 8.259, 10.172], [6.807, 8.024, 9.743], [10.293, 8.485, 9.797], [6.434, 9.351, 5.41], [2.299, 4.847, 4.356], [8.583, 4.611, 7.248], [2.113, 10.773, 8.385], [1.141, 10.41, 0.383]], "In": [[10.85, 2.915, 8.391], [8.25, 0.958, 6.521], [5.159, 10.399, 8.012], [10.368, 3.245, 4.605], [5.521, 5.161, 0.301], [5.437, 3.098, 8.465], [0.794, 3.114, 1.248], [8.181, 3.395, 2.182]], "O": [[4.842, 9.165, 6.19], [4.298, 0.836, 3.549], [9.512, 10.177, 6.713], [7.559, 7.979, 5.542], [8.527, 4.277, 4.107], [2.813, 6.847, 10.436], [1.459, 9.593, 7.225], [0.351, 10.248, 3.784], [5.994, 2.921, 3.067], [7.276, 8.222, 0.542], [1.213, 7.343, 1.999], [3.406, 6.209, 3.758], [2.41, 8.947, 4.267], [6.227, 10.45, 1.909], [1.166, 5.791, 8.164], [10.709, 0.446, 0.966], [8.134, 1.397, 2.851], [5.356, 8.574, 3.889], [6.975, 3.956, 7.264], [5.157, 7.604, 9.199], [3.219, 7.073, 6.712], [10.584, 7.852, 8.181], [7.229, 3.907, 0.374], [10.882, 8.296, 5.683], [7.815, 1.193, 0.297], [0.9, 8.878, 10.508], [0.87, 1.15, 7.393], [4.474, 9.261, 0.515], [1.196, 6.198, 5.071], [1.517, 4.627, 2.78], [7.22, 6.992, 2.722], [9.891, 1.158, 4.996], [6.973, 6.134, 10.033], [5.782, 1.236, 9.075], [1.582, 4.708, 0.133], [4.661, 6.798, 1.349], [9.242, 5.286, 1.465], [3.918, 4.366, 1.381], [6.412, 9.834, 9.658], [9.697, 7.015, 3.59], [10.287, 2.572, 2.617], [9.429, 9.366, 2.077], [9.078, 1.637, 8.366], [1.991, 0.811, 5.153], [10.459, 2.688, 10.48], [4.445, 4.57, 9.485], [6.902, 10.329, 6.891], [6.607, 1.847, 5.383], [2.165, 1.824, 2.254], [3.435, 0.745, 7.622], [4.35, 3.206, 6.672], [7.393, 10.354, 4.356], [9.76, 3.471, 6.597], [1.416, 3.594, 5.406], [1.486, 0.485, 9.91], [1.998, 3.26, 8.348], [9.406, 4.693, 8.817], [2.243, 10.052, 1.632], [6.095, 5.528, 5.014], [4.761, 1.743, 0.691], [3.366, 9.569, 9.039], [8.045, 7.884, 8.537], [9.424, 9.965, 9.716], [9.677, 7.163, 10.787], [8.903, 6.094, 6.349], [3.727, 3.615, 4.207]], "Sn": [[5.758, 8.424, 1.91], [5.65, 3.623, 5.104], [2.532, 2.277, 6.559], [2.504, 5.015, 9.324], [1.281, 7.334, 6.965], [2.634, 6.0, 1.562], [3.875, 7.761, 4.993], [8.65, 5.219, 10.542], [9.727, 0.241, 2.844], [0.637, 7.787, 3.817], [2.428, 10.934, 3.375], [9.401, 0.927, 10.22], [6.343, 0.839, 3.488], [9.046, 8.242, 6.891], [8.94, 7.487, 1.749], [7.919, 6.192, 4.462], [0.306, 10.71, 5.871], [4.033, 2.61, 2.323], [6.024, 0.385, 0.045]]}}, "structure_relaxed_by_dft": {"cubic_cell_side_angstrom": 10.892, "positions_angstrom": {"Ge": [[3.864, 8.229, 10.128], [6.834, 8.001, 9.715], [10.261, 8.377, 9.721], [6.388, 9.289, 5.366], [2.244, 4.875, 4.331], [8.547, 4.591, 7.179], [2.101, 10.733, 8.348], [1.134, 10.33, 0.381]], "In": [[10.788, 2.888, 8.373], [8.188, 0.961, 6.514], [5.137, 10.358, 7.947], [10.301, 3.239, 4.571], [5.488, 5.158, 0.306], [5.414, 3.092, 8.46], [0.754, 3.146, 1.247], [8.098, 3.327, 2.151]], "O": [[4.768, 9.186, 6.114], [4.278, 0.849, 3.545], [9.493, 10.179, 6.791], [7.523, 7.925, 5.48], [8.401, 4.175, 4.103], [2.788, 6.834, 10.367], [1.498, 9.542, 7.149], [0.428, 10.33, 3.78], [5.958, 2.925, 3.057], [7.372, 8.296, 0.57], [1.145, 7.332, 1.936], [3.375, 6.194, 3.672], [2.383, 8.931, 4.196], [6.21, 10.403, 1.935], [1.178, 5.761, 8.047], [10.571, 0.318, 0.966], [8.081, 1.36, 2.836], [5.362, 8.507, 3.857], [6.928, 3.953, 7.225], [5.176, 7.542, 9.189], [3.213, 7.017, 6.635], [10.547, 7.803, 8.083], [7.155, 3.827, 0.324], [10.759, 8.353, 5.582], [7.744, 1.161, 0.322], [0.929, 8.819, 10.4], [0.853, 1.146, 7.392], [4.514, 9.278, 0.495], [1.159, 6.267, 4.986], [1.455, 4.62, 2.76], [7.18, 6.873, 2.642], [9.808, 1.142, 4.981], [7.008, 6.144, 10.12], [5.774, 1.224, 9.024], [1.537, 4.717, 0.113], [4.626, 6.828, 1.297], [9.249, 5.116, 1.44], [3.876, 4.384, 1.378], [6.418, 9.788, 9.582], [9.657, 6.733, 3.552], [10.245, 2.486, 2.618], [9.667, 9.076, 2.45], [8.991, 1.639, 8.359], [2.004, 0.875, 5.151], [10.338, 2.679, 10.466], [4.425, 4.582, 9.442], [6.908, 10.205, 6.871], [6.523, 1.821, 5.391], [2.136, 1.832, 2.233], [3.426, 0.782, 7.605], [4.325, 3.244, 6.669], [7.384, 10.306, 4.348], [9.692, 3.401, 6.556], [1.375, 3.642, 5.412], [1.453, 0.5, 9.877], [1.986, 3.246, 8.337], [9.395, 4.677, 8.736], [2.262, 10.012, 1.617], [6.023, 5.532, 4.982], [4.722, 1.748, 0.686], [3.367, 9.536, 8.996], [8.039, 7.778, 8.485], [9.35, 9.842, 9.723], [9.692, 7.035, 10.721], [8.887, 6.06, 6.283], [3.674, 3.616, 4.2]], "Sn": [[5.785, 8.38, 1.89], [5.605, 3.626, 5.098], [2.523, 2.311, 6.535], [2.482, 5.019, 9.261], [1.263, 7.306, 6.839], [2.585, 6.01, 1.55], [3.827, 7.741, 4.92], [8.634, 5.075, 10.474], [9.703, 0.262, 2.877], [0.472, 7.91, 3.684], [2.43, 0.028, 3.366], [9.316, 0.877, 10.175], [6.3, 0.84, 3.501], [8.981, 8.251, 6.839], [8.943, 7.328, 1.722], [7.864, 6.124, 4.427], [0.312, 10.688, 5.867], [3.996, 2.63, 2.312], [5.949, 0.349, 0.051]]}}, "run_times": ["melt and quench on the learned potential PET-MAD-S 1.6 (with VASP's single points, to correct its pressure), 6 runs (98 to 101 atoms): 3,493 to 8,827 s each on 16 vCPUs (AMD EPYC, Intel Xeon).", "r²SCAN+rVV10 relaxation in VASP, 6 runs (98 to 101 atoms): 846 to 5,025 s each on 16 vCPUs (AMD EPYC, Intel Xeon).", "r²SCAN response to a field in VASP, 4 runs (98 to 101 atoms): 2,070 to 3,827 s each on 16 vCPUs (AMD EPYC, Intel Xeon).", "r²SCAN+rVV10 force constants in VASP, 4 runs (98 to 101 atoms): 1,420 to 2,307 s each on 16 vCPUs (AMD EPYC).", "r²SCAN+rVV10 elastic constants in VASP, 6 runs (98 to 101 atoms): 2,040 to 3,822 s each on 16 vCPUs (AMD EPYC, Intel Xeon).", "HSE06 levels in VASP, 4 runs (98 to 101 atoms): 319 to 488 s each on 16 vCPUs (AMD EPYC, Intel Xeon).", "r²SCAN optical spectrum in VASP, 4 runs (98 to 101 atoms): 1,947 to 2,389 s each on 16 vCPUs (AMD EPYC, Intel Xeon)."]}